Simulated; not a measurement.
{"formula": "Ba2Au3In4Sn", "space_group": "P-4m2", "property": "optical response and colour of a metal", "method": {"name": "r²SCAN", "program": "dft", "known_error": "In our tests on 21 metals, its reflectance near 633 nm missed the measured one by 4 percentage points in the median, but by 19 to 28 in copper, TiN and AuAl₂, and in an earlier test by 38 in VN."}, "notes": ["The spectrum is that of independent particles, without local fields or spin–orbit coupling. The free electrons' damping isn't calculated, but taken as 0.1 eV. The transitions between bands are smeared by 0.1 eV, and their lifetimes, which would smooth peaks and dips, are left out.", "A reflectance is a flat surface's at normal incidence, and the colour is that of its mirror reflection in daylight. They and ε are means over polarisations. The film is free-standing and has that mean ε, and the sunlight is AM1.5G. The sphere is far smaller than the wavelength, and a value for a range is a mean over photon energy.", "r²SCAN puts the filled d bands of Au too high, so any transitions from them begin too low, in a true metal by some tenths of an eV.", "The lowest plasmon is taken as the first energy at which ε₁ rises through zero with an ε₂ under 2, or under 5 if that zero is sharp. The strongest peak of energy loss can lie far higher. Over 8 eV ε₁ often grazes zero, so the plasmon can be many eV wide, and another zero could have counted. Its energy hasn't been tested against measurement."], "structure": {"cell": {"a": 4.818, "c": 11.665}, "sites": [["Ba", "2g", 0, 0.5, 0.2525], ["Au", "1a", 0, 0, 0], ["Au", "2g", 0, 0.5, 0.6257], ["In", "1c", 0.5, 0.5, 0.5], ["In", "1d", 0, 0, 0.5], ["In", "2g", 0, 0.5, 0.8602], ["Sn", "1b", 0.5, 0.5, 0]], "relaxed_in": "r²SCAN", "starting_structure": "a calculated one from the Alexandria database"}, "values": {"unscreened_plasma_energy_of_free_electrons_eV": 4.22, "least_unscreened_plasma_energy_over_polarisations_eV": 3.01, "polarisation_of_plasmon_and_onset": "across c", "lowest_plasmon_eV": 10.42, "interband_onset_eV": null, "reflectance_percent": {"450 nm": 52, "550 nm": 54, "633 nm": 59, "650 nm": 60}, "permittivity_at_633_nm": {"ε1": -6.8, "ε2": 16}, "interband_ε2": {"0.5 eV": 79, "0.75 eV": 47, "1 eV": 32, "1.25 eV": 23, "1.5 eV": 26, "2 eV": 15, "3 eV": 11, "5 eV": 5.7}, "plasmonic_quality_−ε1/ε2_at_633_nm": 0.43, "colour_CIELAB": {"L*": 79, "a*": 3, "b*": 3, "C*": 4}, "sunlight_absorbed_by_an_opaque_piece_percent": 38, "daylight_through_a_10_nm_film_percent": 31, "width_of_hyperbolic_range_eV": 0.0, "absorption_of_a_small_sphere_in_water_um2_per_um3": {"400 to 700 nm": 19, "700 to 1350 nm": 5.7}, "mean_interband_ε2_from_800_to_2500_nm": 37}, "ground_state": {"method": "r²SCAN", "program": "dft", "energy_above_hull_meV_per_atom": 30, "magnetic_order": "none"}, "notes_on_the_results": {"notes": ["The free electrons' plasma energy is 4.22 eV (4.7 across c and 3.0 along c). The plasmon is given for light polarised across c, where the crystal conducts best. With the transitions between bands, the lowest plasmon lies at 10.42 eV, where that polarisation's ε₁ rises through zero and ε₂, with the free electrons' part, is 0.96.", "For light polarised across c, the ε₂ of the transitions between bands is already over 1 at 0.3 eV, the lowest energy that is looked at, so no onset is given. A clear window, in which it stays under 1 just above the plasmon, is looked for only where the plasmon lies under 5 eV.", "At 633 nm, by axis, ε is −9.5 + 17i across c and −1.5 + 13i along c. Depending on the polarisation, it reflects 64% across c and 49% along c, a contrast of 15 points.", "The absorption of a small sphere of it in water has no strong, clear peak between 0.5 and 5 eV, but rises to 88 μm² per μm³ by 5 eV. The sphere's plasmon needs ε₁ near −3.5 and a small ε₂.", "From 2.45 eV to 2.73 eV, ε₁ is negative for one polarisation and positive for another, and that is the widest of several such stretches. But to count as hyperbolic it has to be larger in size than ε₂ in both, and no such range is 0.05 eV wide. Within that stretch it comes nearest at 2.60 eV, where ε is −3.9 + 13i across c and 0.57 + 13i along c."]}, "run_times": {"this_property": ["r²SCAN single point with independent-particle optics (10 atoms, 256 k-points, 128-point k-mesh for the optics, 159 bands, k·p interpolation between the k-points): 1.7 min on 4 vCPUs (AMD EPYC)."]}}